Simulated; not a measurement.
{"formula": "Ba2PdAu3Sn4", "space_group": "P-4m2", "property": "plasma frequency and Fermi velocity", "method": {"name": "r²SCAN", "program": "The DFT code and BoltzTraP2 26.3.1", "known_error": "In our tests on 28 metals, its plasma frequencies missed the measured ones by 13% in the median and were mostly too high, most of all in the magnets Fe and FeSn, at 1.7 and 2.6 times the measured."}, "notes": ["BoltzTraP2 interpolated the bands from 544 irreducible k-points. The sums over the Fermi surface are at 300 K, without spin–orbit coupling. The plasma frequency is Drude's, unscreened. All electrons are taken to have one mean free path λ, which isn't calculated. Correlations that make electrons heavier are left out."], "structure": {"cell": {"a": 4.817, "c": 11.149}, "sites": [["Ba", "2g", 0, 0.5, 0.2435], ["Pd", "1a", 0, 0, 0], ["Au", "1b", 0.5, 0.5, 0], ["Au", "2g", 0, 0.5, 0.6342], ["Sn", "1c", 0.5, 0.5, 0.5], ["Sn", "1d", 0, 0, 0.5], ["Sn", "2g", 0, 0.5, 0.8833]], "relaxed_in": "r²SCAN", "starting_structure": "a calculated one from the Alexandria database"}, "values": {"plasma_frequency_eV": 4.55, "rms_fermi_velocity_1e5_m_per_s": 6.62, "resistivity_times_mean_free_path_1e-16_ohm_m2": 16.6, "lowest_plasma_frequency_eV": 3.26, "highest_plasma_frequency_eV": 5.08, "resistivity_times_mean_free_path_along_best_axis_1e-16_ohm_m2": 13.1, "resistivity_times_mean_free_path_along_worst_axis_1e-16_ohm_m2": 34.5}, "ground_state": {"method": "r²SCAN", "program": "dft", "energy_above_hull_meV_per_atom": 5, "magnetic_order": "none"}, "notes_on_the_results": {"notes": ["The plasma frequency is 5.08 eV in the ab plane and 3.26 along c, with a root mean square of 4.55. On their own k-mesh, these sums have 0.47 states per eV and atom at the Fermi level.", "The resistivity times λ is 13.1 × 10⁻¹⁶ Ω m² in the ab plane and 34.5 along c, with a harmonic mean of 16.6."]}, "run_times": {"this_property": ["r²SCAN single point with band energies (10 atoms, 192 k-points, bands at 40 k-points): 30 s on 4 vCPUs (AMD EPYC).", "r²SCAN single point with band energies, 6 runs (10 atoms, 192 k-points): from 18 s (bands at 92 k-points) to 44 s (bands at 320 k-points) on 16 vCPUs (AMD EPYC), summing to 3.4 min.", "BoltzTraP2, band interpolation and Boltzmann transport, 4 runs (10 atoms): from 5 s (5 bands, 40 irreducible k-points) to 7 s (6 bands, 544 irreducible k-points) on 4 vCPUs (AMD EPYC), summing to 23 s.", "Together these used 58 vCPU-minutes."]}}